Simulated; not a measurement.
{"formula": "SmBiW2O9", "space_group": "Pnma", "property": "the gap and the moments in a hybrid functional", "method": {"name": "a hybrid functional, starting from the crystal as relaxed in r²SCAN", "program": "dft", "settings": {"hybrid": "r2SCANh"}, "run_in": "r²SCANh", "as_run": ["The DFT code calculated the crystal as relaxed in r²SCAN, with no atom moved, in r²SCANh, which has 10% exact exchange at every range, with the rest of exchange and correlation from r²SCAN."], "in_general": "Bands and any moments are made self-consistent in the hybrid from the ground state's magnetic order, with atoms held and without spin–orbit coupling. The less a crystal screens, the more exact exchange it needs. In our tests against 125 nonmagnetic solids' measured gaps, HSE06 was mostly nearer where PBE0 gave under 5 eV, which averaged 0.5 too wide. PBE0 was nearer above. Beyond 6.5 eV both fell short. The DFT code gives the levels and the moments, and our own scripts find the band edges among them.", "caveats": ["The 4f electrons of Sm are held in the core, so these bands lack their levels, some of which may really lie inside a gap.", "Spin–orbit coupling, which is left out, may narrow this gap. In our tests on 266 insulators with bismuth, pooled over methods from PBE and r²SCAN to hybrids and G₀W₀, it took 0.45 eV off the gap in the median, and up to 1.7.", "Our PAW files hold the 4f electrons of Sm in the core, as those of a trivalent ion, so its 4f moments and levels are left out unless a method treats that shell by name."]}, "notes": ["The DFT code calculated the crystal as relaxed in r²SCAN, with no atom moved, in r²SCANh, which has 10% exact exchange at every range, with the rest of exchange and correlation from r²SCAN.", "The 4f electrons of Sm are held in the core, so these bands lack their levels, some of which may really lie inside a gap."], "values": {"band_gap_by_r²SCANh_in_eV": 4.28}, "structure": {"cell": {"a": 32.444, "b": 5.67, "c": 4.005}, "sites": [["Sm", "4c", 0.167, 0.25, 0.2313], ["Bi", "4c", 0.0273, 0.25, 0.8032], ["W", "4c", 0.2938, 0.25, 0.2962], ["W", "4c", 0.422, 0.25, 0.7955], ["O", "4c", 0.24, 0.25, 0.2226], ["O", "4c", 0.2978, 0.25, 0.7402], ["O", "4c", 0.4277, 0.25, 0.2397], ["O", "8d", 0.0284, 0.5228, 0.2332], ["O", "8d", 0.1114, 0.5041, 0.2325], ["O", "8d", 0.1789, 0.0237, 0.7271]], "relaxed_in": "r²SCAN", "starting_structure": "a measured one from the Crystallography Open Database"}, "notes_on_the_results": {"notes": ["Band gap (r²SCANh): 4.28 eV, indirect, from a point near k = (0.35, 0.35, 0.5) to Γ. The least direct gap is 4.41 eV, at a point near k = (0, 0, 0.44). Spin–orbit coupling, which is left out, may narrow this gap. In our tests on 266 insulators with bismuth, pooled over methods from PBE and r²SCAN to hybrids and G₀W₀, it took 0.45 eV off the gap in the median, and up to 1.7. r²SCAN's own gap is 3.50 eV, and its least direct gap is 3.67 eV. Here k is in the reciprocal axes of the conventional cell."]}, "run_times": {"this_calculation": ["r²SCANh single point with band energies (52 atoms, 18 k-points, bands at 11 k-points): 33 min on 32 vCPUs (Intel Xeon)."]}}